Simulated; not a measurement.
{"formula": "SrY2Si3O10", "space_group": "P-1", "property": "band gap under pressure", "method": {"name": "r²SCAN, from cells of slightly less and more volume with the shape and atoms relaxed, at 0 K", "program": "dft", "known_error": "In our tests of r²SCAN on nine mostly stiff crystals without moments, the gap's dE/d ln V was on average 1.0 eV from the measured one and its dE/dP 7 meV per GPa, though a soft crystal's error per GPa can be many times that."}, "notes": ["The remaining notes are on the crystal's structure and ground state.", "The gap in r²SCAN is typically 20 to 30% too narrow, by our tests."], "caution": "Some of these results are doubtful; see the notes after them.", "values": {"gap_slope_with_pressure_meV_per_GPa": null, "gap_slope_with_log_volume_eV": null, "least_direct_gap_slope_with_log_volume_eV": null, "hydrostatic_bulk_modulus_GPa": 95.6}, "structure": {"cell": {"a": 6.763, "b": 6.901, "c": 9.281, "alpha": 72.31, "beta": 86.39, "gamma": 88.05}, "sites": [["Sr", "2i", 0.0977, 0.4057, 0.3179], ["Y", "2i", 0.3406, 0.237, 0.6903], ["Y", "2i", 0.3609, 0.7458, 0.9927], ["Si", "2i", 0.1651, 0.8583, 0.3319], ["Si", "2i", 0.1726, 0.2272, 0.0412], ["Si", "2i", 0.3791, 0.755, 0.6273], ["O", "2i", 0.0303, 0.2781, 0.618], ["O", "2i", 0.0329, 0.7088, 0.0371], ["O", "2i", 0.1153, 0.0855, 0.2195], ["O", "2i", 0.2397, 0.8859, 0.4883], ["O", "2i", 0.2698, 0.5445, 0.7169], ["O", "2i", 0.3184, 0.3994, 0.0656], ["O", "2i", 0.3226, 0.1029, 0.9546], ["O", "2i", 0.3308, 0.7427, 0.2506], ["O", "2i", 0.3862, 0.8945, 0.7404], ["O", "2i", 0.4116, 0.2929, 0.4482]], "relaxed_in": "r²SCAN", "starting_structure": "a measured one from the Crystallography Open Database"}, "ground_state": {"method": "r²SCAN", "program": "dft", "energy_above_hull_meV_per_atom": 0, "band_gap_eV": 5.75, "magnetic_order": "none"}, "notes_on_the_results": {"notes": ["With 2% less and more volume (steps of 0.02 in ln V), and the shape and atoms relaxed, the pressure changes by +1.90 and −1.93 GPa, which is a bulk modulus of 95.6 GPa. Each 1% of volume changes a by 0.32%, b by 0.35% and c by 0.32%, and the angles too.", "The r²SCAN gap changes by +76 meV when squeezed and by −87 meV when stretched. Those make no single slope. The squeezed side alone gives a dE/d ln V of −3.79 eV and the stretched side −4.33, and neither counts as a result.", "The least direct gap changes by +55 meV when squeezed and by −101 meV when stretched. Those make no single slope. The squeezed side alone gives a dE/d ln V of −2.77 eV and the stretched side −5.06, and neither counts as a result."]}, "run_times": {"this_property": ["r²SCAN relaxation in a fixed cell, 11 runs (32 atoms, 120 k-points): from 47 s (4 steps) to 87 s (6 steps) on 16 vCPUs (AMD EPYC), summing to 12 min.", "r²SCAN single point with band energies, 3 runs (32 atoms, 24 k-points, bands at 77 k-points): 23 to 25 s each on 16 vCPUs (AMD EPYC), summing to 72 s.", "Together these used 3.5 vCPU-hours."]}}